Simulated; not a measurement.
{"formula": "Ce3AlC", "space_group": "Pm-3m", "property": "surface energy and work function", "of": {"face": "(1 1 0)", "termination": "half a plane of Ce, with CeAlC at 1.76 Å beneath it as cut"}, "method": {"name": "r²SCAN on a slab", "program": "dft"}, "notes": ["The cut leaves half of one plane on each side, and a face that ends in a whole plane can have very different values.", "The cut breaks 22.8 Ce–Ce (3.53 Å), 17.1 Ce–Al (3.53 Å) and 5.7 Ce–C (2.49 Å) bonds per nm², for the two new faces together.", "The slab is bare and stoichiometric. A learned potential (PET-OMat) chose its cut and starting positions, from which r²SCAN relaxed it.", "The remaining notes are on the crystal's structure and ground state.", "r²SCAN leaves the 4f electron of trivalent Ce at the Fermi level, which can make an insulator a metal. A partly filled 4f shell has several states in r²SCAN, and a calculation can end in one that is up to 0.1 eV per atom above the lowest.", "r²SCAN can give a metal moments that are too large, or that the real one lacks, and can choose the wrong order."], "caution": "Some of these results are doubtful; see the notes after them.", "values": {"surface_energy_J_per_m2": null, "work_function_eV": null}, "structure": {"cell": {"a": 4.986}, "sites": [["Ce", "3c", 0, 0.5, 0.5], ["Al", "1a", 0, 0, 0], ["C", "1b", 0.5, 0.5, 0.5]], "relaxed_in": "r²SCAN", "starting_structure": "a calculated one from the Materials Project", "slab": {"atoms": 15, "thickness_A": 10.6, "surface_cell": {"a": 4.99, "b": 7.05, "gamma": 90.0}}}, "ground_state": {"method": "r²SCAN", "program": "dft", "energy_above_hull_meV_per_atom": 0, "magnetic_order": "ferromagnetic"}, "notes_on_the_results": {"notes": ["Those differ slightly, which adds to the error of any difference between the runs, and can by itself fail a check.", "The slab, or the cell that it's set against, may not have kept the crystal's state of spins and orbitals. So its figures are unreliable, and none is given as a value."], "on_the_method": {"known_error": "None applies, since it gives no value."}}, "run_times": {"this_property": ["The learned potential PET-OMat, first guess at the structure, which DFT may not use (5 atoms): 11 s on 4 vCPUs (AMD EPYC).", "The learned potential PET-OMat, screening and relaxations of candidate slabs, 3 runs (at most 96 atoms): from 43 s (1 face) to 2.5 min (7 faces) on 16 vCPUs (AMD EPYC), summing to 4.0 min.", "r²SCAN relaxation in a fixed cell, 3 runs (15 atoms, spin-polarised, cell with vacuum): from 6.6 min (64 k-points, 5 steps) to 52 min (48 k-points, 7 steps) on 16 vCPUs (AMD EPYC), summing to 79 min.", "r²SCAN single point, 3 runs (15 atoms, spin-polarised, cell with vacuum): from 3.9 min (121 k-points) to 41 min (88 k-points) on 16 vCPUs, summing to 81 min.", "r²SCAN single point, 3 runs (5 atoms, spin-polarised): from 37 s (1,573 k-points) to 1.7 min (1,472 k-points) on 4 vCPUs (AMD EPYC), summing to 3.8 min.", "r²SCAN single point, 3 runs (spin-polarised): from 70 s (20 atoms, 64 k-points, cell with vacuum) to 4.9 min (40 atoms, 40 k-points, cell with vacuum) on 16 vCPUs (AMD EPYC), summing to 7.7 min.", "r²SCAN relaxation in a fixed cell, with its SCF unconverged, 2 runs (15 atoms, 48 k-points, spin-polarised, cell with vacuum): 7.6 to 8.7 min each on 16 vCPUs (AMD EPYC).", "r²SCAN single point, with its SCF unconverged (15 atoms, 88 k-points, spin-polarised, cell with vacuum): 20 min on 16 vCPUs (AMD EPYC).", "r²SCAN relaxation in a fixed cell, 2 runs (spin-polarised, cell with vacuum): 71 s (20 atoms, 36 k-points, 5 steps) and 6.1 min (40 atoms, 18 k-points, 10 steps) on 16 vCPUs (AMD EPYC).", "Together these used 58 vCPU-hours.", "These runs were for 5 cuts of its faces together."]}}